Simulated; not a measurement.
{"formula": "Ca4Sb2S", "space_group": "I-42d", "property": "band gap", "method": {"name": "HSE06, without phonons or spin–orbit coupling, but for the values that name the coupling", "program": "dft", "known_error": "In our tests on 150 semiconductors to which it gave 1 to 4 eV, HSE06 missed the measured gap by 0.3 eV on average, and was up to about 1 eV too narrow in ionic ones."}, "notes": ["The change that spin–orbit coupling makes to the gap is from HSE06 made self-consistent with it.", "In our tests on 16 gaps under 4 eV, HSE06 with the coupling was 0.2 eV narrower than measured on average, and it can be 1 eV narrower in an ionic crystal."], "values": {"band_gap_eV": 1.76, "gap_type": "direct", "valence_top_at": "Γ", "conduction_bottom_at": "Γ", "least_direct_gap_eV": 1.76, "band_gap_with_spin_orbit_eV": 1.59, "least_direct_gap_with_spin_orbit_eV": 1.59}, "structure": {"cell": {"a": 9.103, "c": 9.419}, "sites": [["Ca", "16e", 0.071, 0.1903, 0.3041], ["Sb", "8d", 0.3724, 0.25, 0.125], ["S", "4a", 0, 0, 0]], "relaxed_in": "r²SCAN+rVV10", "starting_structure": "a calculated one from the Materials Project"}, "ground_state": {"method": "r²SCAN+rVV10", "program": "dft", "energy_above_hull_meV_per_atom": 68, "band_gap_eV": 1.47, "band_gap_with_spin_orbit_eV": 1.32, "magnetic_order": "none"}, "run_times": {"this_property": ["HSE06 single point with band energies (14 atoms, 45 k-points, bands at 4 k-points): 52 s on 16 vCPUs (AMD EPYC).", "HSE06 single point (14 atoms, 16 k-points): 17 s on 16 vCPUs (Intel Xeon).", "HSE06+SOC single point (14 atoms, 16 k-points): 91 s on 16 vCPUs (AMD EPYC).", "Together these used 43 vCPU-minutes."]}}